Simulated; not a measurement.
{"formula": "Ti3Ir2Sn3", "space_group": "P-62m", "property": "magnetic moments under pressure", "method": {"name": "r²SCAN, from cells of slightly less and more volume with the shape and atoms relaxed, at 0 K", "program": "dft", "known_error": "In our tests of r²SCAN on three strongly magnetic metals, the net moment's fall with pressure was within 12% of the measured one in two of them, but three times too small in YFe₂, and in 29 crystals whose d ln m/d ln V was 1 or more, another meta-GGA found no magnetic order in half, and typically differed by a factor of two in the rest."}, "notes": ["The values leave out spin–orbit coupling."], "caution": "The crystal's structure or ground state is in some doubt; see the notes after the results.", "values": {"log_moment_slope_with_log_volume": 2.85, "hydrostatic_bulk_modulus_GPa": 149}, "structure": {"cell": {"a": 7.441, "c": 2.976}, "sites": [["Ti", "3f", 0.3869, 0, 0], ["Ir", "2d", "1/3", "2/3", 0.5], ["Sn", "3g", 0.7434, 0, 0.5]], "relaxed_in": "r²SCAN", "starting_structure": "a calculated one from the Alexandria database"}, "ground_state": {"method": "r²SCAN", "program": "dft", "energy_above_hull_meV_per_atom": 79, "magnetic_order": "ferrimagnetic", "kind_of_order_is_decided_in_this_method": false}, "notes_on_the_results": {"notes": ["With 2% less and more volume (steps of 0.02 in ln V), and the shape and atoms relaxed, in the same magnetic order, the pressure changes by +3.12 and −2.83 GPa, which is a bulk modulus of 149 GPa. Each 1% of volume changes a by 0.34% and c by 0.33%.", "The integral of the spin density's size, which is 0.17 μB per atom, changes by −5.49% when squeezed and by +5.92% when stretched, so d ln m/d ln V is 2.85. The net moment changes by −0.027 and +0.030 μB per formula unit.", "The remaining notes are on the crystal's structure and ground state.", "The magnetic order is undecided, since most of the net moment is that of Ti spins, alone or in chains or layers, on which the other spins' couplings largely cancel, and no order was obtained that differs only in that these alternate. DFT often gives a metal weak moments that the real one lacks, so this one's may not be real."]}, "run_times": {"this_property": ["r²SCAN relaxation in a fixed cell, 8 runs (8 atoms, 833 k-points, spin-polarised): from 41 s (2 steps) to 68 s (4 steps) on 16 vCPUs (AMD EPYC), summing to 7.3 min."]}}